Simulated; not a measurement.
{"material": "amorphous SiO₂/largely crystalline HfO₂ with an oxide layer of 75% Sr and 25% Mg", "family": "dipole layers between amorphous silica and largely crystalline hafnia", "design": {"dopant": "Mg", "codopant": "Sr", "share": 75}, "added_cations_1e14_per_cm2": {"Mg": 1.81, "Sr": 5.44}, "method": "Learned potentials made this structure. NEP89 quenched the two films, and PET-MAD relaxed them, and then, with every mass set to 25 u, melted the middle of the stack at 5000 K, held it at 3200 K for 4.5 ps, cooled it to 1400 K in 9 ps and then to 100 K, and relaxed it. r²SCAN at 500 eV (PAW, Γ point, dipole correction) then relaxed it for up to 12 steps, towards 0.12 eV/Å. Atoms tagged 0 stayed where the potentials put them, and those tagged 2 moved as one body. The undoped stacks' and crystalline oxides' values were calculated beforehand in the DFT code, with the same PAW files. A threshold shift is the vacuum step of a blank, which is the same stack with a layer of HfO₂, less this stack's.", "check_against_measurements": "This method missed its check: for six elements, differences between mean shifts were 0.32 V off, where 0.25 was allowed and predicting no change gives 0.44. That supports a large change's direction, and not its size. The other quantities are unchecked. Measured with Sr alone, in other stacks: the most negative of five caps of unknown dose (Kirsch et al., Applied Physics Letters, 2008), whose shifts were 0.25 to 0.6 V in size (Sivasubramani et al., VLSI Symposium 2007).", "limits": "There is no silicon channel, gate metal or fixed charge, and the layer was put at the interface by hand. The potentials have no explicit long-range electrostatics. PET-MAD's energies favour large dipoles more than r²SCAN's do, so it probably exaggerates differences between layers. The slab's free faces can set its gap. The melt's height is fixed by an assumed volume for each oxide, which the added thickness mostly repeats.", "note": "This is one small glass. Its step scatters from glass to glass by 0.6 to 1.2 V, depending on the layer, so only the mean of many is a prediction. A state's shares are as the DFT code divides it among the atoms, and another division would give other shares.", "zero_of_the_shifts": "The blank only adds HfO₂ to HfO₂, which should shift nothing, yet its vacuum step lies 0.26 ± 0.05 V from that of the stack with no layer, for an unknown cause. So the zero of these shifts is unsure by about that much, and those from the blank were mostly more negative than the measured ones.", "threshold_shift_of_all_cells_V": {"mean": -1.016, "standard_error": 0.078, "cells": 127, "mean_from_the_stack_with_no_layer": -0.744}, "r2SCAN": {"vacuum_step_hafnia_less_silica_eV": -1.107, "slab_gap_eV": 4.207, "highest_filled_state_shares": {"O": 0.94, "Si": 0.04, "Hf": 0.0, "Mg": 0.01, "Sr": 0.01}, "lowest_empty_state_shares": {"O": 0.39, "Si": 0.0, "Hf": 0.61, "Mg": 0.0, "Sr": 0.0}, "threshold_shift_V": 0.141, "largest_force_left_eV_per_angstrom": 1.266, "dopants": {"Mg": {"effective_coordination_number": 3.62, "oxygen_bond_angstrom": 1.989, "share_of_its_oxygens_on_Si": 0.38, "share_of_its_oxygens_on_Hf": 0.62}, "Sr": {"effective_coordination_number": 4.91, "oxygen_bond_angstrom": 2.524, "share_of_its_oxygens_on_Si": 0.77, "share_of_its_oxygens_on_Hf": 0.42}}, "Si_O_Si_bridges": 39, "oxygens_on_one_Si": 18, "O_O_bonds": 0}, "HSE06_on_that_structure": {"vacuum_step_hafnia_less_silica_eV": -1.216, "slab_gap_eV": 5.298}, "structure_from_the_learned_potentials": {"cell_angstrom": [10.5, 10.5, 29.0], "elements": "O Si Si Si O O O Si O O O O O O O Si O O Si Si O O Si O O Si O O Si O Si O Si O Si O O O Si O O O O O Si Si O O O Si O O O O Si O O Si O O O O O Si O Si O Si Si Si O O O O Hf O O O Hf Hf O Hf O Hf Hf O O Hf O O O O Hf O O O O Hf Hf O O O Hf O O Hf O O O O Hf O Hf Hf O O Hf Hf Hf O O O O O O O O O Hf O O Hf Hf Hf Hf O O O O Hf O O O O O Mg O Sr Mg O Sr Sr O Sr O O Sr Sr O O", "tags": "0001010110010101001110110111000101111000000100001001010101111010110001011212121111122222121211121222222211212221121212112122121111212212112221111111111111111111", "positions_angstrom": [[7.743, 0.365, 5.699], [9.655, 6.299, 8.317], [7.18, 1.645, 6.574], [9.187, 7.33, 11.286], [1.966, 5.513, 5.901], [0.244, 2.999, 13.268], [10.245, 7.582, 7.532], [3.105, 0.974, 12.461], [2.42, 1.315, 11.036], [6.762, 8.245, 5.504], [7.498, 1.3, 8.152], [0.221, 2.817, 10.694], [8.402, 5.485, 7.667], [5.837, 9.73, 12.142], [0.429, 5.288, 8.239], [9.914, 2.262, 12.041], [3.124, 0.401, 6.925], [3.268, 7.054, 7.663], [7.954, 2.024, 15.716], [9.974, 9.776, 12.591], [4.79, 6.464, 9.826], [9.973, 4.476, 5.947], [4.04, 6.366, 11.29], [4.716, 7.452, 12.376], [5.882, 6.712, 7.492], [1.041, 5.644, 15.278], [7.662, 7.883, 11.297], [7.421, 10.228, 10.218], [1.796, 0.036, 7.795], [5.55, 1.588, 6.374], [4.544, 6.226, 8.25], [9.478, 1.587, 15.26], [3.195, 3.532, 8.342], [9.442, 6.598, 9.885], [8.66, 6.095, 14.062], [9.43, 6.377, 12.558], [9.939, 5.532, 14.921], [1.057, 1.199, 8.69], [6.973, 10.341, 8.701], [4.412, 6.795, 5.365], [4.245, 4.676, 7.867], [9.366, 8.758, 5.513], [4.045, 2.17, 8.45], [4.213, 4.941, 11.972], [7.913, 9.271, 6.093], [8.308, 4.665, 6.27], [7.144, 5.593, 5.466], [2.264, 9.379, 8.84], [10.277, 8.613, 11.382], [2.872, 6.86, 6.085], [5.365, 10.351, 8.343], [2.521, 6.897, 11.068], [7.734, 9.245, 7.742], [4.547, 1.536, 12.806], [6.051, 6.814, 5.88], [8.024, 7.406, 14.798], [7.751, 3.126, 6.244], [7.296, 9.437, 11.608], [6.78, 2.306, 14.674], [2.226, 1.29, 13.777], [0.129, 9.313, 13.944], [1.903, 3.441, 7.33], [7.382, 5.155, 13.795], [0.908, 4.65, 6.806], [2.404, 3.524, 9.762], [4.581, 9.011, 12.819], [0.64, 10.018, 6.824], [0.274, 8.526, 6.333], [4.538, 0.976, 7.492], [1.495, 2.124, 9.975], [1.712, 7.989, 5.695], [8.35, 9.876, 12.748], [5.976, 2.134, 18.099], [1.967, 5.681, 21.814], [9.895, 2.194, 19.524], [9.94, 2.186, 21.607], [8.141, 5.97, 18.512], [1.968, 9.182, 21.817], [4.47, 2.183, 19.456], [4.417, 5.709, 19.439], [0.55, 2.223, 17.907], [9.734, 5.501, 19.534], [2.999, 5.701, 17.877], [3.433, 9.18, 23.214], [6.098, 0.437, 22.112], [7.213, 2.188, 21.815], [4.685, 5.686, 21.63], [6.098, 7.435, 22.113], [8.614, 0.653, 19.368], [4.728, 0.434, 23.587], [8.076, 3.226, 16.808], [7.544, 3.937, 23.631], [9.762, 9.336, 19.464], [5.738, 7.415, 19.983], [3.337, 3.926, 19.658], [7.21, 9.187, 21.817], [2.015, 5.891, 14.05], [3.433, 2.18, 23.214], [8.69, 2.185, 23.195], [9.982, 7.436, 23.562], [7.542, 0.438, 23.63], [9.939, 5.685, 21.607], [3.432, 5.68, 23.212], [4.685, 9.186, 21.631], [0.509, 5.518, 18.085], [0.866, 2.19, 15.061], [2.285, 7.43, 23.631], [0.383, 9.297, 17.849], [2.285, 3.93, 23.63], [4.729, 7.432, 23.588], [0.853, 0.431, 22.095], [0.63, 0.433, 19.918], [1.916, 3.929, 18.151], [0.853, 3.93, 22.092], [1.244, 7.026, 16.197], [2.285, 0.43, 23.635], [7.052, 4.155, 18.251], [8.69, 5.684, 23.195], [1.879, 0.445, 18.063], [5.843, 4.013, 19.945], [9.984, 3.932, 23.563], [5.713, 5.671, 17.792], [9.981, 0.435, 23.563], [4.729, 3.934, 23.588], [2.888, 9.067, 17.8], [4.686, 2.187, 21.631], [5.807, 0.371, 20.02], [1.393, 4.071, 15.93], [1.716, 7.335, 18.176], [0.258, 7.457, 19.824], [1.968, 2.179, 21.816], [4.318, 9.097, 19.474], [0.853, 7.432, 22.092], [8.689, 9.185, 23.195], [6.924, 0.183, 18.328], [7.212, 5.686, 21.816], [3.16, 7.396, 19.726], [0.668, 3.869, 19.969], [7.543, 7.435, 23.629], [6.098, 3.936, 22.113], [9.938, 9.185, 21.607], [3.342, 0.42, 19.561], [7.46, 0.567, 16.414], [1.699, 0.604, 16.083], [3.178, 9.73, 12.29], [6.826, 7.417, 18.353], [8.384, 2.493, 11.937], [1.544, 4.819, 11.99], [1.933, 8.65, 10.516], [8.173, 8.881, 18.348], [6.295, 3.302, 12.51], [4.9, 1.016, 15.241], [4.612, 9.058, 14.426], [9.146, 9.269, 15.84], [3.142, 2.218, 17.792], [8.6, 3.721, 19.547], [5.661, 6.553, 14.655], [2.184, 8.92, 14.977], [10.44, 0.685, 12.012], [5.629, 9.171, 17.927]]}, "structure_after_r2SCAN": {"cell_angstrom": [10.5, 10.5, 29.0], "elements": "O Si Si Si O O O Si O O O O O O O Si O O Si Si O O Si O O Si O O Si O Si O Si O Si O O O Si O O O O O Si Si O O O Si O O O O Si O O Si O O O O O Si O Si O Si Si Si O O O O Hf O O O Hf Hf O Hf O Hf Hf O O Hf O O O O Hf O O O O Hf Hf O O O Hf O O Hf O O O O Hf O Hf Hf O O Hf Hf Hf O O O O O O O O O Hf O O Hf Hf Hf Hf O O O O Hf O O O O O Mg O Sr Mg O Sr Sr O Sr O O Sr Sr O O", "tags": "0001010110010101001110110111000101111000000100001001010101111010110001011212121111122222121211121222222211212221121212112122121111212212112221111111111111111111", "positions_angstrom": [[7.743, 0.365, 5.699], [9.655, 6.299, 8.317], [7.18, 1.645, 6.574], [8.977, 7.227, 11.232], [1.966, 5.513, 5.901], [-0.124, 2.729, 13.206], [10.245, 7.582, 7.532], [2.828, 0.869, 12.516], [2.267, 1.374, 11.096], [6.762, 8.245, 5.504], [7.498, 1.3, 8.152], [0.078, 2.758, 10.631], [8.402, 5.485, 7.667], [5.646, 9.648, 12.154], [0.429, 5.288, 8.239], [9.698, 2.06, 11.878], [3.124, 0.401, 6.925], [3.268, 7.054, 7.663], [7.446, 1.623, 15.887], [9.79, 9.632, 12.512], [4.702, 6.426, 9.842], [9.973, 4.476, 5.947], [3.871, 6.316, 11.262], [4.451, 7.447, 12.352], [5.882, 6.712, 7.492], [0.537, 5.25, 15.175], [7.452, 7.779, 11.236], [7.301, 10.158, 10.236], [1.796, 0.036, 7.795], [5.55, 1.588, 6.374], [4.544, 6.226, 8.25], [8.882, 1.293, 15.178], [3.195, 3.532, 8.342], [9.336, 6.511, 9.858], [8.299, 5.788, 13.816], [9.214, 6.191, 12.436], [9.479, 5.092, 14.698], [1.057, 1.199, 8.69], [6.973, 10.341, 8.701], [4.412, 6.795, 5.365], [4.245, 4.676, 7.867], [9.366, 8.758, 5.513], [4.045, 2.17, 8.45], [4.088, 4.945, 12.043], [7.913, 9.271, 6.093], [8.308, 4.665, 6.27], [7.144, 5.593, 5.466], [2.264, 9.379, 8.84], [10.064, 8.478, 11.332], [2.872, 6.86, 6.085], [5.365, 10.351, 8.343], [2.344, 6.788, 10.99], [7.734, 9.245, 7.742], [4.279, 1.362, 12.929], [6.051, 6.814, 5.88], [7.617, 7.061, 14.538], [7.751, 3.126, 6.244], [7.095, 9.329, 11.597], [6.297, 2.406, 15.061], [1.929, 1.131, 13.829], [-0.093, 9.153, 13.87], [1.903, 3.441, 7.33], [7.081, 4.848, 13.396], [0.908, 4.65, 6.806], [2.358, 3.519, 9.752], [4.327, 9.003, 12.824], [0.64, 10.018, 6.824], [0.274, 8.526, 6.333], [4.538, 0.976, 7.492], [1.42, 2.14, 9.963], [1.712, 7.989, 5.695], [8.165, 9.74, 12.738], [5.111, 1.67, 17.853], [0.999, 5.225, 21.613], [8.842, 1.822, 19.183], [8.972, 1.73, 21.407], [7.287, 5.455, 18.202], [1.0, 8.725, 21.616], [3.588, 1.712, 19.253], [3.526, 5.255, 19.264], [-0.227, 1.778, 17.74], [8.843, 5.089, 19.334], [2.135, 5.264, 17.765], [2.465, 8.724, 23.014], [5.13, -0.019, 21.912], [6.245, 1.732, 21.614], [3.717, 5.23, 21.43], [5.13, 6.979, 21.912], [7.678, 0.165, 19.264], [3.76, -0.022, 23.386], [7.743, 2.334, 17.392], [6.576, 3.481, 23.43], [8.865, 8.912, 19.3], [4.843, 6.954, 19.768], [2.439, 3.454, 19.533], [6.242, 8.73, 21.617], [1.663, 5.5, 14.07], [2.465, 1.724, 23.014], [7.722, 1.729, 22.994], [9.014, 6.979, 23.361], [6.574, -0.018, 23.429], [8.97, 5.228, 21.407], [2.464, 5.224, 23.012], [3.717, 8.73, 21.43], [-0.346, 5.101, 17.895], [0.323, 1.828, 14.991], [1.317, 6.974, 23.43], [-0.46, 8.849, 17.705], [1.317, 3.474, 23.43], [3.76, 6.976, 23.387], [-0.115, -0.026, 21.895], [-0.332, 0.043, 19.711], [1.05, 3.491, 18.048], [-0.115, 3.474, 21.892], [0.575, 6.654, 16.055], [1.317, -0.026, 23.435], [6.195, 3.632, 18.202], [7.722, 5.228, 22.994], [0.986, 0.013, 17.944], [4.928, 3.512, 19.763], [9.016, 3.476, 23.362], [4.85, 5.115, 17.664], [9.013, -0.021, 23.362], [3.76, 3.478, 23.388], [2.046, 8.62, 17.654], [3.718, 1.731, 21.431], [4.899, -0.092, 19.784], [0.802, 3.682, 15.848], [0.843, 6.906, 18.062], [-0.661, 7.011, 19.66], [1.0, 1.723, 21.616], [3.443, 8.651, 19.273], [-0.116, 6.975, 21.892], [7.721, 8.728, 22.994], [6.081, -0.335, 18.124], [6.244, 5.23, 21.615], [2.266, 6.963, 19.584], [-0.303, 3.423, 19.746], [6.575, 6.979, 23.429], [5.13, 3.48, 21.913], [8.97, 8.729, 21.407], [2.43, -0.022, 19.408], [6.812, 0.114, 16.254], [0.95, 0.14, 15.956], [2.941, 9.671, 12.159], [5.953, 6.918, 18.136], [8.162, 2.182, 11.684], [1.199, 4.778, 11.912], [1.911, 8.623, 10.505], [7.289, 8.396, 18.21], [6.131, 2.878, 12.494], [4.254, 1.032, 15.387], [4.198, 9.085, 14.407], [8.622, 8.966, 15.552], [2.335, 1.793, 17.604], [7.621, 3.403, 19.664], [5.223, 6.003, 14.245], [1.849, 8.516, 15.049], [10.278, 0.5, 11.848], [4.758, 8.701, 17.717]]}, "run_times": ["melt and quench of 2 cells with the learned potential PET-MAD, 64 runs (160 atoms): 2,063 to 6,401 s each on 4 vCPUs (AMD EPYC, Intel Xeon).", "r²SCAN relaxation, 127 runs (160 atoms): 87 to 799 s each on 16 vCPUs (AMD EPYC, Intel Xeon).", "HSE06 single point, 4 runs (160 atoms): 402 to 529 s each on 16 vCPUs (AMD EPYC)."]}